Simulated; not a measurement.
{"formula": "Ni6O7", "space_group": "P-1", "property": "band gap and magnetic moments under pressure", "method": {"name": "r²SCAN+U (U = 2.4 eV on Ni), from cells of slightly less and more volume with the shape and atoms relaxed, at 0 K", "program": "dft", "known_error": "In our tests of r²SCAN on nine mostly stiff crystals without moments, the gap's dE/d ln V was on average 1.0 eV from the measured one and its dE/dP 7 meV per GPa, though a soft crystal's error per GPa can be many times that, and those tests say nothing of a magnet's slopes."}, "notes": ["The remaining notes are on the crystal's structure and ground state.", "In our tests on oxides of divalent Mn or Ni, the gap in r²SCAN with a U was mostly too narrow, by up to 1.8 eV.", "r²SCAN+U can choose the wrong magnetic order, or give one to a crystal that really has none."], "caution": "Some of these results are doubtful; see the notes after them.", "structure": {"cell": {"a": 5.039, "b": 5.809, "c": 8.915, "alpha": 89.83, "beta": 83.59, "gamma": 73.02}, "sites": [["Ni", "1a", 0, 0, 0], ["Ni", "1c", 0, 0.5, 0], ["Ni", "2i", 0.1459, 0.2124, 0.7163], ["Ni", "2i", 0.2741, 0.9315, 0.4316], ["Ni", "2i", 0.2881, 0.4283, 0.4279], ["Ni", "2i", 0.4237, 0.1469, 0.1472], ["Ni", "2i", 0.4385, 0.6368, 0.1434], ["O", "2i", 0.0062, 0.2302, 0.5112], ["O", "2i", 0.1693, 0.4804, 0.2106], ["O", "2i", 0.1674, 0.9333, 0.1993], ["O", "2i", 0.2924, 0.1839, 0.9273], ["O", "2i", 0.3, 0.6673, 0.9326], ["O", "2i", 0.4573, 0.3624, 0.6301], ["O", "2i", 0.4665, 0.9065, 0.638]], "relaxed_in": "r²SCAN+U (U = 2.4 eV on Ni)", "starting_structure": "a calculated one from the Materials Project"}, "values": {"gap_slope_with_pressure_meV_per_GPa": -2.6, "gap_slope_with_log_volume_eV": 0.46, "least_direct_gap_slope_with_log_volume_eV": 0.39, "log_moment_slope_with_log_volume": 0.28, "hydrostatic_bulk_modulus_GPa": 176}, "ground_state": {"method": "r²SCAN+U", "program": "dft", "energy_above_hull_meV_per_atom": 56, "band_gap_eV": 0.38, "magnetic_order": "antiferromagnetic"}, "notes_on_the_results": {"notes": ["With 1% less and more volume (steps of 0.01 in ln V), and the shape and atoms relaxed, in the same magnetic order, the pressure changes by +1.80 and −1.71 GPa, which is a bulk modulus of 176 GPa. Each 1% of volume changes a by 0.31%, b by 0.29% and c by 0.40%, and the angles too.", "The r²SCAN+U gap changes by −4 meV when squeezed and by +5 meV when stretched, so dE/d ln V is 0.46 eV and dE/dP is −2.6 meV per GPa.", "The least direct gap changes by −4 meV when squeezed and by +4 meV when stretched, so its dE/d ln V is 0.39 eV and its dE/dP is −2.2 meV per GPa.", "The integral of the spin density's size, which is 0.77 μB per atom, changes by −0.28% when squeezed and by +0.27% when stretched, so d ln m/d ln V is 0.28.", "A slope of under 1 eV in the volume is within the method's error, so even its sign is unsure.", "The remaining notes are on the crystal's structure and ground state.", "Against the structure on which the magnetic orders were first compared, the lowest one's relaxation strains the crystal by up to 2.0% and shifts atoms by up to 0.10 Å."]}, "run_times": {"this_property": ["r²SCAN+U relaxation in a fixed cell, 9 runs (52 atoms, 98 k-points, spin-polarised): from 2.1 min (1 step) to 5.2 min (5 steps) on 16 vCPUs (AMD EPYC), summing to 34 min.", "r²SCAN+U single point with band energies, 3 runs (52 atoms, 98 k-points, bands at 56 k-points, spin-polarised): 2.5 to 3.0 min each on 16 vCPUs (AMD EPYC), summing to 8.3 min.", "Together these used 11 vCPU-hours."]}}